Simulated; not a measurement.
{"formula": "KSrSb", "space_group": "P4/nmm", "property": "effective masses", "method": {"name": "r²SCAN+rVV10 without spin–orbit coupling or phonons, as the bare bands' conductivity masses, averaged over each edge's carriers at 300 K", "program": "The DFT code and BoltzTraP2 26.3.1", "known_error": "We have no test on bands as narrow as its holes', whose masses depend strongly on the functional, and whose real carriers often hop as small polarons, while in our tests the electrons' masses of 12 semiconductors were 8% off HSE06's."}, "notes": ["A carrier's mass is the harmonic mean over directions.", "The distance to the next band is the least at one k-point, among the states within 0.1 eV of the edge.", "Spin–orbit coupling on its heavy atoms can change the masses markedly.", "Spin–orbit coupling splits a degenerate valence top, and can make the holes' density-of-states mass lighter.", "The remaining notes are on the crystal's structure and ground state.", "The gap in r²SCAN+rVV10 is typically 20 to 30% too narrow, by our tests.", "With spin–orbit coupling a gap in r²SCAN+rVV10 is usually too narrow, so it needn't be nearer the real one than the gap without."], "caution": "Some of these results are doubtful; see the notes after them.", "structure": {"origin_choice": 2, "cell": {"a": 5.572, "c": 8.358}, "sites": [["K", "2c", 0.25, 0.25, 0.3751], ["Sr", "2a", 0.75, 0.25, 0], ["Sb", "2c", 0.25, 0.25, 0.7891]], "relaxed_in": "r²SCAN+rVV10", "starting_structure": "a calculated one from the Open Quantum Materials Database"}, "values": {"electron_mass_mₑ": 0.33, "electron_masses_by_direction_mₑ": {"in the ab plane": 0.29, "along c": 0.46}, "electron_density_of_states_mass_mₑ": 0.34, "effective_density_of_conduction_states_at_300_K_per_cm3": 5e+18, "conduction_bottom_at": "Γ", "distance_to_the_next_conduction_band_eV": 0.0, "hole_mass_mₑ": 4.8, "hole_masses_by_direction_mₑ": {"in the ab plane": 3.8, "along c": 10}, "hole_density_of_states_mass_mₑ": 10, "effective_density_of_valence_states_at_300_K_per_cm3": 8.5e+20, "valence_top_at": "Z", "distance_to_the_next_valence_band_eV": 0.0}, "ground_state": {"method": "r²SCAN+rVV10", "program": "dft", "energy_above_hull_meV_per_atom": 65, "magnetic_order": "none"}, "notes_on_the_results": {"notes": ["Two bands meet at the valence top, to within 5 meV.", "HSE06 puts the valence top at M, so the holes' masses may differ from these.", "The remaining notes are on the crystal's structure and ground state.", "The crystal lies 65 meV per atom above another structure of this formula, one from our own calculations in space group P6_3/mmc."]}, "run_times": {"this_property": ["r²SCAN+rVV10 single point with band energies, 2 runs (6 atoms, 36 k-points): 9 s (bands at 86 k-points) and 10 s (bands at 30 k-points) on 4 vCPUs (Intel Xeon).", "r²SCAN+rVV10 single point with band energies, 4 runs (6 atoms, 36 k-points): from 4 s (bands at 245 k-points) to 7 s (bands at 320 k-points) on 16 vCPUs (AMD EPYC), summing to 22 s.", "BoltzTraP2, band interpolation and Boltzmann transport (6 atoms, 6 bands, 491 irreducible k-points): 14 s on 4 vCPUs (Intel Xeon).", "Together these used 8.1 vCPU-minutes."]}}